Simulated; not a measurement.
{"formula": "SrAl2As2", "space_group": "R-3m", "property": "band gap", "method": {"name": "HSE06, without phonons or spin–orbit coupling, but for the values that name the coupling", "program": "dft", "known_error": "In our tests on 27 semiconductors to which it gave under 1 eV, HSE06 missed the measured gap by 0.2 eV on average."}, "notes": ["Coordinates of k are in the reciprocal axes of the conventional cell."], "caution": "The crystal's structure or ground state is in some doubt; see the notes after the results.", "values": {"band_gap_eV": 0.59, "gap_type": "indirect", "valence_top_at": "zone-boundary point k = (0, 0, 1.5)", "conduction_bottom_at": "zone-boundary point k = (0, 0.5, 1)", "least_direct_gap_eV": 1.26, "least_direct_gap_at": "zone-boundary point k = (0, 0, 1.5)", "band_gap_with_spin_orbit_eV": 0.58}, "structure": {"cell": {"a": 4.035, "c": 26.136}, "sites": [["Sr", "3a", 0, 0, 0], ["Al", "6c", 0, 0, 0.4511], ["As", "6c", 0, 0, 0.2538]], "relaxed_in": "r²SCAN+rVV10", "starting_structure": "a calculated one from the Alexandria database"}, "ground_state": {"method": "r²SCAN+rVV10", "program": "dft", "energy_above_hull_meV_per_atom": 47, "band_gap_eV": 0.34, "magnetic_order": "none"}, "notes_on_the_results": {"notes": ["The gap with spin–orbit coupling is HSE06's, less the 0.01 eV that the coupling takes from the gap in r²SCAN on this structure.", "The remaining notes are on the crystal's structure and ground state.", "Another structure of this formula, one built by analogy with a form of SrGa₂As₂, in space group P2/m, lies 7 meV per atom below the crystal."]}, "run_times": {"this_property": ["HSE06 single point with band energies (5 atoms, 121 k-points, bands at 3 k-points): 11 s on 16 vCPUs (AMD EPYC).", "r²SCAN single point, 2 runs (5 atoms): 5 s (100 k-points) and 8 s (392 k-points) on 4 vCPUs (AMD EPYC).", "r²SCAN single point with band energies, 2 runs (5 atoms, 242 k-points): 3 s (bands at 9 k-points) and 8 s (bands at 104 k-points) on 4 vCPUs (AMD EPYC).", "r²SCAN+SOC single point with band energies (5 atoms, 121 k-points, with a search for the band edges over many further k-points): 7 s on 16 vCPUs (AMD EPYC).", "Together these used 6.4 vCPU-minutes.", "Of these, the runs added for a study of the band edges with spin–orbit coupling (methods run: r²SCAN, r²SCAN+SOC) used 3.5 vCPU-minutes.", "A calculation may also rest on runs that weren't added for it."]}}